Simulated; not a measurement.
{"material": "amorphous Si₆₃Ti₁₉Ba₁₈ oxide", "family": "silicate glasses and oxynitrides", "design": {"base": "Si", "second": "Ba", "second_percent": 18, "third": "Ti", "third_percent": 19, "fourth": null, "fourth_percent": 0, "nitrogen": 0}, "nominal_atomic_percent": {"Ba": 6.38, "O": 64.54, "Si": 22.34, "Ti": 6.74}, "method": "One cell of this glass, which learned potentials quenched from the melt and DFT then relaxed. One cell's values scatter about the glass's. Springs kept the hot anions from pairing. So fast a quench leaves more disorder than a real glass has, and the composition may really crystallise or unmix. VASP then calculated the cells in r²SCAN+rVV10 at one k-point, without spin. A cell counts as relaxed if no force is over 0.15 eV/Å. A learned potential proposes how the ions follow a strain or a field, and directions in which it slides are pinned. That can leave one cell's modulus a fifth too high. The moduli are Voigt's averages, an upper bound. Neighbours are counted within 1.32 times the cation's usual distance to its three nearest anions, and their means are over the cations. The mean bond length averages each kind of bond's median. The formation energy is from the elements' crystals and molecules, whose runs had their own cutoff and k-meshes, with no correction. The electrons' responses are plain r²SCAN's. The spectrum is of independent electrons on a finer mesh, with the empty bands raised by HSE06's shift. Tauc's line is fitted where α is 30,000 to 200,000 per cm, and no gap is given where it ends well below the cells' lowest transitions. The index is at 633 nm, from ε∞ in a finite field, with that spectrum's dispersion.", "check_against_measurements": {"summary": "Against measurements on dense films and bulk glasses of oxides and oxynitrides, this method's mean error, and its root-mean-square error in a change, were: density 1% low and 5% (45 cases); Young's modulus 18% low and 21% (29 cases); index 1% high and 3% (34 cases); dielectric constant κ 3% low and 37% (76 cases); Tauc gap 13% low and 23% (31 cases, and 1 with no value). Over amorphous materials of all sorts, they were 1% high and 2% for 50 bond lengths, and 1% high and 13% for 53 coordination numbers. No formation energy or thermal conductivity was compared.", "properties": {"density": {"bar": "met", "least_change_taken_as_resolved": "12%"}, "Young's modulus": {"bar": "missed, with an error in a change of 21% (23% among films), against a bar of 11% and 64% for predicting no change", "least_change_taken_as_resolved": "26%"}, "refractive index": {"bar": "missed, with an error in a change of 4.1% among films, against a bar of 3.5% and 19% for predicting no change", "least_change_taken_as_resolved": "7%"}, "dielectric constant κ": {"bar": "missed, with an error in a change of 37% (45% among films), against a bar of 15% and 90% for predicting no change", "least_change_taken_as_resolved": "57%"}, "Tauc gap": {"bar": "missed, with an error in a change of 23%, against a bar of 9% and 39% for predicting no change", "least_change_taken_as_resolved": "26%"}, "mean bond length": {"bar": "missed, with an error in a change of 2.7% among films, against a bar of 2% and 22% for predicting no change", "least_change_taken_as_resolved": "4%"}, "mean coordination number": {"bar": "missed, with an error in a change of 13% (15% among films), against a bar of 10% and 69% for predicting no change", "least_change_taken_as_resolved": "17%"}}}, "atoms_in_the_cell": {"Ba": 6, "O": 64, "Si": 22, "Ti": 7}, "density_g_per_cm3": 3.11, "youngs_modulus_gpa": 56.445, "mean_coordination": 4.743, "mean_bond_length_angstrom": 2.004, "formation_energy_ev_per_atom": -3.074, "static_dielectric_constant": 6.936, "refractive_index": 1.65, "tauc_gap_ev": 5.076, "bulk_modulus_gpa": 34.401, "shear_modulus_gpa": 23.01, "electronic_dielectric_constant": 2.665, "hse06_gap_between_levels_at_gamma_ev": 4.307, "failures": [], "structure_from_the_learned_potential": {"cubic_cell_side_angstrom": 11.407, "positions_angstrom": {"Ba": [[6.556, 2.191, 6.509], [3.671, 4.244, 4.282], [0.625, 9.547, 8.093], [9.757, 5.643, 7.945], [9.249, 3.743, 0.461], [4.165, 9.234, 5.536]], "O": [[3.048, 8.856, 7.901], [5.466, 2.659, 9.223], [9.805, 1.379, 10.658], [2.998, 3.764, 9.278], [3.33, 1.259, 8.386], [2.229, 7.238, 4.897], [6.733, 7.172, 4.357], [0.841, 1.541, 4.582], [5.506, 11.348, 5.189], [7.812, 0.417, 8.349], [0.123, 2.986, 9.764], [10.632, 8.617, 10.314], [10.624, 10.665, 0.699], [6.601, 9.665, 9.037], [7.812, 7.744, 6.769], [7.051, 1.482, 3.546], [6.42, 0.594, 10.585], [8.973, 3.263, 9.071], [1.855, 0.912, 2.023], [9.623, 10.09, 7.174], [6.685, 10.665, 2.829], [8.911, 8.843, 4.732], [10.763, 7.949, 1.164], [4.498, 5.281, 0.245], [9.964, 5.953, 10.624], [5.707, 7.543, 11.108], [10.229, 3.579, 6.542], [2.044, 6.011, 2.595], [0.39, 7.382, 6.822], [0.787, 5.503, 8.624], [4.026, 1.783, 10.915], [10.388, 1.02, 8.199], [2.204, 0.12, 6.409], [3.848, 2.336, 5.994], [6.357, 4.351, 5.085], [8.581, 4.724, 2.873], [10.697, 2.046, 1.758], [1.386, 2.484, 7.069], [8.347, 7.757, 0.218], [11.111, 3.716, 3.966], [4.46, 0.872, 2.889], [2.518, 10.862, 4.02], [3.397, 7.689, 0.802], [11.247, 6.83, 3.838], [1.464, 9.388, 0.197], [8.881, 6.081, 4.941], [11.052, 5.14, 1.831], [3.572, 6.852, 9.702], [9.29, 11.22, 3.532], [8.534, 10.542, 10.576], [7.098, 5.411, 0.229], [0.131, 10.44, 5.188], [2.979, 6.333, 7.139], [8.372, 0.696, 1.271], [5.796, 4.846, 2.491], [1.706, 8.546, 2.679], [8.868, 0.65, 5.947], [7.469, 6.787, 9.357], [1.289, 4.952, 5.734], [1.549, 5.233, 0.028], [5.198, 7.495, 7.685], [1.822, 3.58, 2.145], [6.163, 3.061, 0.453], [3.485, 10.176, 1.701]], "Si": [[2.534, 8.925, 1.339], [7.178, 6.885, 10.963], [5.831, 4.619, 0.907], [5.797, 0.366, 3.695], [9.912, 7.376, 11.256], [10.166, 2.249, 9.29], [4.238, 6.819, 11.16], [11.272, 9.25, 0.309], [7.293, 10.988, 9.655], [9.387, 0.135, 0.142], [3.611, 7.401, 8.174], [1.358, 7.184, 3.504], [1.559, 6.46, 6.294], [5.642, 1.993, 10.741], [3.065, 0.076, 2.582], [1.361, 0.066, 5.004], [3.795, 2.417, 9.399], [8.12, 7.514, 5.16], [9.188, 0.207, 7.469], [1.253, 4.989, 1.573], [2.736, 1.637, 6.905], [7.973, 0.306, 2.78]], "Ti": [[9.678, 10.439, 5.151], [7.113, 5.326, 3.887], [1.318, 4.404, 9.761], [0.645, 2.225, 2.695], [6.802, 8.032, 8.218], [10.248, 5.246, 3.54], [0.3, 3.321, 5.807]]}}, "structure_relaxed_by_dft": {"cubic_cell_side_angstrom": 11.436, "positions_angstrom": {"Ba": [[6.523, 2.145, 6.467], [3.683, 4.308, 4.268], [0.589, 9.578, 8.118], [9.777, 5.671, 7.984], [9.257, 3.754, 0.452], [4.114, 9.269, 5.597]], "O": [[3.008, 8.868, 7.948], [5.533, 2.717, 9.254], [9.879, 1.377, 10.685], [3.051, 3.816, 9.238], [3.456, 1.325, 8.306], [2.211, 7.265, 4.917], [6.77, 7.161, 4.36], [0.822, 1.519, 4.586], [5.528, 11.324, 5.177], [7.84, 0.446, 8.386], [0.232, 2.921, 9.777], [10.617, 8.644, 10.352], [10.644, 10.687, 0.723], [6.639, 9.699, 9.069], [7.824, 7.727, 6.787], [7.048, 1.473, 3.563], [6.429, 0.611, 10.612], [9.098, 3.296, 9.128], [1.86, 0.925, 2.032], [9.61, 10.125, 7.188], [6.72, 10.689, 2.796], [8.919, 8.861, 4.755], [10.761, 7.967, 1.18], [4.492, 5.29, 0.266], [9.971, 5.972, 10.67], [5.694, 7.556, 11.149], [10.288, 3.61, 6.561], [2.031, 6.033, 2.611], [0.389, 7.392, 6.87], [0.789, 5.476, 8.665], [4.032, 1.814, 10.884], [10.429, 1.017, 8.21], [2.212, 0.125, 6.414], [3.836, 2.327, 5.871], [6.406, 4.342, 5.097], [8.62, 4.726, 2.882], [10.744, 2.074, 1.747], [1.418, 2.502, 7.055], [8.338, 7.782, 0.233], [11.159, 3.715, 3.972], [4.465, 0.838, 2.886], [2.502, 10.877, 4.024], [3.375, 7.691, 0.817], [11.259, 6.845, 3.857], [1.439, 9.385, 0.197], [8.93, 6.09, 4.97], [11.081, 5.141, 1.846], [3.558, 6.857, 9.74], [9.305, 11.26, 3.567], [8.559, 10.598, 10.622], [7.1, 5.426, 0.224], [0.123, 10.449, 5.23], [2.982, 6.358, 7.159], [8.42, 0.738, 1.29], [5.822, 4.86, 2.504], [1.68, 8.565, 2.687], [8.884, 0.665, 5.962], [7.468, 6.822, 9.387], [1.297, 4.977, 5.741], [1.563, 5.216, 0.042], [5.194, 7.538, 7.739], [1.84, 3.596, 2.185], [6.158, 3.069, 0.475], [3.461, 10.19, 1.698]], "Si": [[2.513, 8.934, 1.341], [7.169, 6.911, 10.997], [5.836, 4.634, 0.915], [5.807, 0.331, 3.678], [9.904, 7.399, 11.3], [10.266, 2.242, 9.321], [4.225, 6.828, 11.203], [11.273, 9.266, 0.322], [7.319, 11.035, 9.693], [9.426, 0.156, 0.159], [3.602, 7.418, 8.218], [1.341, 7.208, 3.521], [1.56, 6.479, 6.318], [5.658, 2.016, 10.766], [3.059, 0.061, 2.587], [1.348, 0.049, 5.017], [3.856, 2.472, 9.367], [8.147, 7.512, 5.176], [9.203, 0.228, 7.488], [1.254, 4.994, 1.59], [2.766, 1.654, 6.855], [7.997, 0.319, 2.789]], "Ti": [[9.688, 10.457, 5.173], [7.149, 5.321, 3.892], [1.363, 4.386, 9.794], [0.657, 2.23, 2.707], [6.818, 8.064, 8.235], [10.276, 5.248, 3.559], [0.317, 3.339, 5.804]]}}, "run_times": ["melt and quench on the learned potential PET-MAD-S 1.6 (with VASP's single points, to correct its pressure), 6 runs (98 to 101 atoms): 5,660 to 8,773 s each on 4 vCPUs (AMD EPYC).", "r²SCAN+rVV10 relaxation in VASP, 6 runs (98 to 101 atoms): 350 to 4,278 s each on 16 vCPUs (AMD EPYC, Intel Xeon).", "r²SCAN response to a field in VASP, 4 runs (98 to 99 atoms): 1,610 to 4,553 s each on 16 vCPUs (AMD EPYC).", "r²SCAN response to a field in VASP (again, by damped steps, as the Born charges had missed their sum rule), 2 runs (99 atoms): 2,405 to 3,394 s each on 16 vCPUs (AMD EPYC).", "r²SCAN+rVV10 force constants in VASP, 4 runs (98 to 99 atoms): 550 to 1,632 s each on 16 vCPUs (AMD EPYC, Intel Xeon).", "r²SCAN+rVV10 elastic constants in VASP, 6 runs (98 to 101 atoms): 1,062 to 1,718 s each on 16 vCPUs (AMD EPYC, Intel Xeon).", "HSE06 levels in VASP, 4 runs (98 to 99 atoms): 244 to 521 s each on 16 vCPUs (AMD EPYC, Intel Xeon).", "r²SCAN optical spectrum in VASP, 4 runs (98 to 99 atoms): 747 to 1,899 s each on 16 vCPUs (AMD EPYC, Intel Xeon)."]}